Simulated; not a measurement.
{"formula": "NaZnPO4", "space_group": "P2_1/c", "property": "elastic stiffness", "method": {"name": "r²SCAN, from the stresses under strains of about 1% with the atoms relaxed, at 0 K", "program": "dft", "known_error": "In our tests of r²SCAN on semiconductors and insulators without moments, the bulk modulus was typically 6% from the measured one (167 crystals), and the shear modulus 4%, mostly too high (57)."}, "notes": ["The constants are the independent ones, in Voigt's notation, with x along a and y in the plane of a and b.", "The first three moduli are a polycrystal's, as Hill's means of Reuss's and Voigt's bounds, and they give the sound speeds and the Debye temperature. The hydrostatic bulk modulus is a single crystal's, in the limit of zero pressure. The minimum conductivity is Cahill's estimate of what vibrations alone would carry in the same solid fully disordered, at high temperature, and isn't the crystal's.", "An elastically stable crystal can still have unstable vibrations.", "The remaining notes are on the crystal's structure and ground state.", "The gap in r²SCAN is typically 20 to 30% too narrow, by our tests."], "structure": {"cell": {"a": 5.201, "b": 9.957, "c": 8.991, "beta": 124.95}, "sites": [["Na", "4e", 0.2007, 0.1164, 0.4841], ["Zn", "4e", 0.3019, 0.6699, 0.5068], ["P", "4e", 0.4202, 0.0983, 0.2195], ["O", "4e", 0.1126, 0.1265, 0.202], ["O", "4e", 0.3055, 0.6441, 0.087], ["O", "4e", 0.4164, 0.1745, 0.0701], ["O", "4e", 0.4724, 0.553, 0.714]], "relaxed_in": "r²SCAN", "starting_structure": "a calculated one from the Materials Project"}, "values": {"bulk_modulus_GPa": 52.4, "shear_modulus_GPa": 21.3, "young_modulus_GPa": 56.3, "poisson_ratio": 0.32, "elastically_stable": true, "elastic_constants_GPa": {"C11": 77.9, "C12": 34.1, "C13": 43.8, "C22": 64.4, "C23": 44.4, "C33": 97.2, "C44": 29.5, "C55": 23.6, "C66": 18.1, "C15": -5.3, "C25": 3.9, "C35": -0.5, "C46": -0.3}, "density_g_per_cm3": 3.19, "hydrostatic_bulk_modulus_GPa": 51.0, "bulk_modulus_bounds_GPa": [51.0, 53.8], "shear_modulus_bounds_GPa": [20.6, 22.1], "universal_anisotropy_index": 0.41, "bulk_over_shear_modulus": 2.46, "young_moduli_along_x_y_z_GPa": [51.9, 39.5, 59.7], "linear_compressibilities_along_x_y_z_per_TPa": [7.0, 10.1, 2.53], "longitudinal_sound_speed_km_per_s": 5.03, "transverse_sound_speed_km_per_s": 2.58, "mean_sound_speed_km_per_s": 2.9, "debye_temperature_K": 361, "minimum_lattice_thermal_conductivity_W_per_m_K": 0.99}, "ground_state": {"method": "r²SCAN", "program": "dft", "energy_above_hull_meV_per_atom": 0, "magnetic_order": "none"}, "run_times": {"this_property": ["r²SCAN relaxation in a fixed cell for the elastic constants, 9 runs (28 atoms, 48 k-points): from 13 s (2 steps) to 29 s (6 steps) on 16 vCPUs (AMD EPYC), summing to 3.3 min."]}}